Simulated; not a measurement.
{"formula": "AlNb0.35Ta0.65O4", "space_group": "C2/m", "property": "random alloy", "of": {"alloy": "AlNb1-xTaxO4", "x": 0.65}, "method": {"name": "r²SCAN on a special quasirandom cell of 120 atoms, at 0 K and without the entropy of mixing; the gap is HSE06's without spin–orbit coupling, self-consistent on one k-point, plus what a dense mesh adds in the end members, and with degenerate band edges averaged", "program": "The DFT code, and icet 4.0 for the arrangement", "known_error": "In our tests on 35 oxides of early transition metals to which it gave over 4 eV, HSE06's gap was always wider than the measured one, mostly an edge of absorption, by 1.0 eV on average; in 15 alloys, mostly of tetrahedral semiconductors, its bowing was 0.2 eV off on average."}, "notes": ["A point with no name holds a band edge of an end member, and in the alloy may lie on a valley's slope.", "In our tests two codes' mixing energies differed by up to 1.3 meV per atom, which here would be 0.03 eV in the interaction parameter.", "The formation energy is relative to fcc Al, bcc Nb, bcc Ta and O₂ molecules.", "Our list of phases has no other structure of this formula, so none was compared.", "Coordinates of k are in the reciprocal axes of the conventional cell."], "structure": {"cell": {"a": 12.131, "b": 3.774, "c": 6.465, "beta": 107.71}, "sites": [["Al", "4i", 0.2013, 0, 0.3217], [{"Nb": 0.35, "Ta": 0.65}, "4i", 0.1054, 0, 0.7346], ["O", "4i", 0.0574, 0, 0.3638], ["O", "4i", 0.1412, 0, 0.0261], ["O", "4i", 0.2625, 0, 0.642], ["O", "4i", 0.3582, 0, 0.2971]], "relaxed_in": "r²SCAN", "starting_structure": "one between the relaxed AlNbO4 and AlTaO4, both begun in the structure of AlNbO4, which is a calculated one from the Materials Project"}, "values": {"band_gap_eV": 5.37, "band_gap_with_spin_orbit_eV": 5.37, "gap_type": "indirect", "valence_top_at": "near k = (0.99, 0.42, −0.49)", "conduction_bottom_at": "zone-boundary point k = (0, 0, 0.5)", "least_direct_gap_eV": 5.65, "gaps_to_the_conduction_edge_at_other_points_eV": {"near k = (0.45, 0, 0.31)": 5.39, "near k = (0.83, 0, −0.17)": 5.47, "near k = (0.03, 0.43, 0.48)": 5.71}, "bowing_at_this_x_eV": 0.79, "end_members_gaps_in_this_structure_eV": {"AlNbO4": 5.12, "AlTaO4": 5.78}, "mixing_energy_meV_per_atom": 0.3, "interaction_parameter_eV_per_shared_site": 0.007, "formation_energy_eV_per_atom": -3.162, "density_g_per_cm3": 5.68, "volume_Å3_per_atom": 11.75, "volume_above_vegards_law_percent": 0.0}, "ground_state": {"method": "r²SCAN", "program": "dft", "energy_above_hull_meV_per_atom": 5}, "notes_on_the_results": {"notes": ["Among measured and predicted phases the hull is of AlTaO4 (Pbcn) and AlNbO4 (C2/m), and lies 5 meV per atom below the end members in this structure, from which the mixing energy is taken.", "The structure is the supercell's average, in AlNbO4's symmetry, and the atoms lie up to 0.02 Å from its sites. A learned potential took the relaxation's first steps, and DFT finished it."]}, "run_times": {"this_property": ["r²SCAN single point, 6 runs (12 atoms): from 6 s (72 k-points, spin-polarised) to 15 s (288 k-points) on 4 vCPUs (AMD EPYC), summing to 55 s.", "r²SCAN relaxation, 2 runs (12 atoms, 72 k-points, 6 steps): 5 to 11 s each on 4 vCPUs (AMD EPYC).", "r²SCAN relaxation (120 atoms, 2×2×2 k-mesh, 5 steps): 68 s on 16 vCPUs (AMD EPYC).", "r²SCAN single point with band energies, 3 runs: from 5 s (12 atoms, 72 k-points, bands at 142 k-points) to 52 s (120 atoms, 1 k-point, bands at 9 k-points) on 16 vCPUs (AMD EPYC), summing to 64 s.", "r²SCAN single point with band energies, 6 runs (12 atoms): from 5 s (72 k-points, bands at 15 k-points) to 10 s (72 k-points, bands at 53 k-points) on 4 vCPUs (AMD EPYC), summing to 39 s.", "The learned potential PET-MAD, first guess at the structure, which DFT may not use (12 atoms): 12 s on 4 vCPUs (AMD EPYC).", "The learned potential PET-MAD, relaxations of the shaken end members, with the choice of their supercell (120 atoms): 70 s on 4 vCPUs (AMD EPYC).", "HSE06 single point with band energies, 4 runs (12 atoms, bands at 6 k-points): from 12 s (36 k-points) to 23 s (10 k-points) on 16 vCPUs (AMD EPYC), summing to 63 s.", "icet and the learned potential PET-MAD, search for a special quasirandom structure, and its relaxation to start DFT from (120 atoms): 45 s on 4 vCPUs (AMD EPYC).", "r²SCAN+SOC single point with band energies, 2 runs (12 atoms, 10 k-points, bands at 6 k-points): 8 s each on 4 vCPUs (AMD EPYC).", "HSE06 single point with unfolded bands (120 atoms, 1 k-point, bands at 6 k-points): 40 min on 16 vCPUs (AMD EPYC).", "Together these used 12 vCPU-hours.", "Its runs, timed or not, include those on its pure end members."]}}